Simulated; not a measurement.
{"film": "amorphous InGaZnO₄", "defect": "one H in an oxygen vacancy", "method": "Plane-wave PAW DFT in VASP 6.6.1, with the potentials In_d, Ga_d_GW, Zn, O and H, at 450 eV, in a periodic amorphous cell of about 72 metal atoms, made self-consistent at the one k-point (¼, ¼, ¼). Each run begins with a rough one in PBEsol, which in a charged cell gives a BRMIX warning, as it starts from neutral atoms. Every run is a single point at a structure that r²SCAN relaxed in our DFT code, in a cell that a learned potential had quenched. A defect's structure is a minimum from a search about one site. It needn't be the lowest there, nor its charge the stable one. The cell has one defect for about 100 O, and a uniform background cancels any charge. Its O are matched to the perfect film's by the least movement, which also names any vacant site, and a distance from the defect is from the nearest of that site and its H. r²SCAN and LAK are meta-GGAs, and HSE06 is a screened hybrid. A shift is a core electron's binding energy, as XPS sees it, less its element's mean in the perfect cell. An initial-state shift has no hole, and is that of the depth of r²SCAN's 1s level, for the metals too. A shift with the hole comes from the cost in total energy of taking an electron from one atom's O 1s, In 3d, Ga 2p or Zn 2p shell and out of the cell, while the valence electrons relax, without spin, and the atoms and the other core electrons are held. That cost less the 1s level's depth is set against its mean over eight O, or two atoms of that metal, drawn at random from the perfect cell, and the difference is added to the initial-state shift. A defect's cell is aligned with the perfect one on the levels of the half of the atoms that lie furthest from the defect. The atoms described are any hydroxyl's O, the nearest metal to any H on metal and, where electrons are trapped, the nearby metal or pair of metals whose spheres gain most s electrons in r²SCAN. Beside an H, those must also match the metals that hold the electrons in our DFT code. If that leaves no O or no metal, the most changed one is added, which is that within 4 Å whose 1s level the defect moves most, up or down. In, Ga and Zn count as bonded to O within 2.65, 2.35 and 2.5 Å, and to H within 2.45, 2.2 and 2.25, and H to O within 1.3.", "film's_making": "The film is modelled by 8 cubic, periodic and stoichiometric cells of 168 atoms, with no surface and no hydrogen of their own. A learned potential cooled each from a melt, at 10 K/ps from 1,900 to 700 K, at no pressure. r²SCAN relaxed the cells to zero pressure, though a cube keeps a shear stress of about 1 GPa, and aged them: it put a vacancy (neutral, and +2) or a proton at each O, or a hydride beside each metal atom, relaxed, undid that and relaxed again, and kept any form that was over 0.04 eV lower with no O–O or metal–metal bond. A wider search can still find lower ones. A sputtered or ALD film isn't made so, and its structure may differ.", "known_errors": "An initial-state shift can have the wrong sign beside a defect: in our first 450 or so defects, r²SCAN's hole added 0.4 to 1.0 eV at a hydroxyl, and took 0.3 to 1.0 eV from a metal with trapped electrons, 0.2 ± 0.1 from a hydride's metal and 0.1 ± 0.2 from an O beside a vacancy. Beside a charged defect that was alone, with no free carriers, the shifts would be roughly 0.2 eV higher for each positive charge and lower for each negative one, which can be 100% of them, and that isn't added. The few drawn atoms leave the zero of the shifts with a hole unsure by about 0.04 eV, or 8% of a shift of 0.5 eV. In five defects' cells, a cutoff of 600 eV or four k-points moved r²SCAN's shifts by at most 0.01 eV, or 2% of their mean size. Between gases, such shifts were within about 5% of those of PySCF with all electrons, though each metal had only two or three gases. No larger cell was tried, and no second code has repeated a film.", "lab_check": "Against hydroxyls' measured O 1s shifts in eight crystalline hydroxides and oxyhydroxides, r²SCAN's were 14% (0.16 eV) off on average, mostly too small, which passes our bar of 25%. LAK's and HSE06's were 12% off. In amorphous InGaZnO₄, ZnGa₂O₄ and ZnAl₂O₄, seven separations of O 1s from a metal's line, less the same in that metal's own oxide, were 92% (0.23 eV) off in r²SCAN, which misses that bar, though the sources themselves scatter by 0.1 to 0.3 eV. The shifts of metal–metal bonds in GaSe and InSe had the right sign and were 33% too small, but are too few for a test. No shift at a vacancy or a hydride was checked.", "series": "XPS shifts: single H atoms in oxygen vacancies in amorphous InGaZnO₄", "cell": {"name": "cell 8, site 155", "atoms_with_no_defect": "In24 Ga24 Zn24 O96", "side_Å": 12.92, "film's_density_g/cm³": 5.84}, "charge": "+1", "hydrogen_is": "H on metal", "metals_about_the_vacant_site_in_the_perfect_film": "In3Zn", "atoms_within_4_Å_of_the_defect_or_described_below,_by_their_numbers_in_this_cell,_xyz_in_Å": "the vacant site: -0.34 0.04 0.28; H 167: 0.00 0.00 0.00; In 23: 1.34 -1.22 0.10; In 21: -0.97 0.95 -1.74; In 8: -2.43 -1.07 0.29; Zn 65: -0.99 0.55 2.58; O 112: 0.78 -0.36 2.67; O 118: -1.67 -1.07 -1.84; O 160: -0.98 -2.59 0.07; O 115: -2.73 1.01 -0.57; O 150: -0.43 2.77 -0.75; O 96: -1.53 2.26 1.88; O 106: 2.92 -0.14 -0.81; Zn 67: 0.16 2.91 1.18; O 155: 0.76 0.58 -2.94; O 108: -2.68 -0.48 2.27; O 102: 1.24 -2.52 -1.66; O 89: 1.91 2.08 1.75; Ga 31: -0.65 -2.68 -1.89; Zn 68: 3.06 1.61 0.23; Ga 30: 2.56 0.74 -2.41; O 154: 2.43 -2.39 1.30; Zn 69: -2.65 2.90 0.21; O 86: 2.41 2.41 -1.42; Ga 41: 2.02 0.94 3.19", "atoms": [{"line": "O 1s of atom 115", "is": "the most changed O within 4 Å", "neighbours_(and_how_many_O_each_metal_has)": "Zn at 2.05 Å (5 O), In at 2.12 Å (5 O), In at 2.18 Å (5 O), In at 2.27 Å (5 O)", "from_the_defect_Å": 2.72, "in_the_perfect_film": "Zn at 2.02 Å (5 O), In at 2.12 Å (6 O), In at 2.12 Å (5 O), In at 2.34 Å (6 O)", "moved_from_there_Å": 0.12, "initial-state_shift_in_r²SCAN_eV": 0.35, "of_which_the_change_from_the_perfect_film_eV": 0.48, "shift_with_the_hole_eV": {"r²SCAN": -0.03, "LAK": -0.03, "HSE06": -0.02}}, {"line": "In 3d of atom 23", "is": "the nearest metal to an H on metal", "neighbours": "O at 1.99, 2.12 and 2.20 Å; H at 1.81 Å; nearest metal Ga at 3.17 Å", "from_the_defect_Å": 1.81, "in_the_perfect_film": "O at 2.00, 2.06, 2.13 and 2.22 Å; nearest metal Ga at 3.20 Å", "moved_from_there_Å": 0.09, "initial-state_shift_in_r²SCAN_eV": 0.29, "of_which_the_change_from_the_perfect_film_eV": 0.36, "shift_with_the_hole_eV": {"r²SCAN": 0.11, "LAK": 0.08, "HSE06": 0.13}}], "other_atoms_within_4_Å": {"columns": "the atom (and its neighbours), its distance from the defect in Å, its initial-state shift in r²SCAN, and the change in that from the perfect film, in eV", "rows": ["In 21 (5 O and 1 H, was 6 O) 2.21 0.17 0.49", "In 8 (5 O, was 6 O) 2.36 0.42 0.51", "Zn 65 (4 O, was 5 O) 2.44 0.50 0.48", "O 112 (InGaZn) 2.67 0.42 0.37", "O 118 (In2Ga2) 2.70 0.34 0.36", "O 160 (In2Ga) 2.71 0.17 0.34", "O 150 (InGaZn2) 2.90 0.44 0.23", "O 96 (Zn4) 2.98 0.34 0.34", "O 106 (InGaZn) 3.03 -0.38 0.01", "Zn 67 (4 O) 3.05 0.29 0.14", "O 155 (In2Ga2) 3.09 0.20 0.08", "O 108 (In2Zn2) 3.11 0.24 0.32", "O 102 (In2GaZn) 3.27 0.35 0.12", "O 89 (GaZn3) 3.32 0.48 0.05", "Ga 31 (5 O) 3.34 0.47 0.18", "Zn 68 (4 O) 3.47 -0.50 0.01", "Ga 30 (5 O) 3.59 -0.10 -0.01", "O 154 (In2Zn) 3.64 -0.53 0.09", "Zn 69 (5 O) 3.68 0.38 0.22", "O 86 (Ga2Zn) 3.69 -0.59 0.00", "Ga 41 (4 O) 3.85 0.22 0.13"]}, "initial-state_shifts_in_r²SCAN_of_the_cell's_95_O": {"mean_change_from_the_perfect_film_of_the_13_within_4_Å_eV": 0.21, "greatest_eV": {"here": 1.04, "at_the_same_sites_in_the_perfect_film": 0.99}, "number_over_+0.8_eV": {"here": 2, "at_the_same_sites_in_the_perfect_film": 1}}, "rough_addition_to_the_shifts_beside_the_defect_if_it_were_alone,_with_no_background_or_free_carriers,_as_a_point_charge_in_the_film's_calculated_static_permittivity_eV": 0.2, "mean_seconds_for_one_hole_on_16_vCPUs,_with_the_last_two_starting_from_r²SCAN's_orbitals": {"the start in PBEsol": 270, "r²SCAN": 552, "LAK": 616, "HSE06": 2660}, "run_times": ["r²SCAN ground state, with core levels and field gradients, in VASP, 2 runs (168 atoms): 475 to 492 s each on 16 vCPUs (AMD EPYC, Intel Xeon).", "single points with a core hole in r²SCAN, then LAK, then HSE06, in VASP, 2 runs (168 atoms): 3,790 to 4,410 s each on 16 vCPUs (AMD EPYC, Intel Xeon).", "LAK ground state, with core levels and field gradients, in VASP (168 atoms): 934 s on 16 vCPUs (Intel Xeon).", "HSE06 ground state, with core levels and field gradients, in VASP (168 atoms): 4,063 s on 16 vCPUs (Intel Xeon)."]}